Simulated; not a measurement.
{"formula": "ScTaO4", "space_group": "Pnc2", "property": "surface energy and band edges", "of": {"face": "(0 1 0)", "termination": "O, with O at 0.12 Å and ScTa at 1.14 Å beneath it as cut"}, "method": {"name": "r²SCAN on a slab, with HSE06 for the band edges that are marked so", "program": "dft", "known_error": "In our tests on ten faces, ionisation energies were on average 0.4 eV off in HSE06 and 0.8 in r²SCAN, and up to 1.1 and 1.7 too low (MgO), and seven faces' affinities 0.3 and 0.4 eV off on average, and up to 0.9 and 1.2; the surface energy is untested."}, "notes": ["The band edges are the crystal's own, and leave out the face's states in the gap.", "The cut parts a slightly buckled plane of atoms, and a face that ends in the whole plane can have very different values.", "The cut breaks 6.8 Sc–O (2.07 Å) and 6.8 Ta–O (1.91 Å) bonds per nm², for the two new faces together.", "The slab is bare and stoichiometric. A learned potential (PET-OMat) chose its cut and starting positions, from which r²SCAN relaxed it, with its middle held. A reconstruction may have been missed.", "The values leave out spin–orbit coupling.", "The remaining notes are on the crystal's structure and ground state.", "In a wide-gap oxide of Ti, V, Nb, Ta, Mo or W, the gap in r²SCAN is typically 0 to 15% below the measured edge of absorption, by our tests."], "structure": {"cell": {"a": 5.141, "b": 4.781, "c": 5.686}, "sites": [["Sc", "2a", 0, 0, 0], ["Ta", "2b", 0.5, 0, 0.354], ["O", "4c", 0.1862, 0.212, 0.2857], ["O", "4c", 0.342, 0.738, 0.5638]], "relaxed_in": "r²SCAN", "starting_structure": "a calculated one from the Alexandria database", "slab": {"atoms": 60, "thickness_A": 23.9, "surface_cell": {"a": 5.14, "b": 5.69, "gamma": 90.0}}}, "values": {"surface_energy_J_per_m2": 1.85, "ionisation_energy_eV": 8.15, "electron_affinity_eV": 4.0, "ionisation_energy_hse06_eV": 8.95, "electron_affinity_hse06_eV": 3.68, "gap_at_face_eV": 3.73, "filled_surface_states_above_valence_top_eV": 0.28, "empty_surface_states_below_conduction_bottom_eV": 0.14, "tensile_surface_stress_averaged_over_directions_N_per_m": -3.0, "outer_atoms_move_out_from_slab_middle_A": {"O": -0.05}}, "ground_state": {"method": "r²SCAN", "program": "dft", "energy_above_hull_meV_per_atom": 17, "magnetic_order": "none"}, "notes_on_the_results": {"notes": ["Another cut of this face gives 1.8 J/m².", "The remaining notes are on the crystal's structure and ground state.", "The crystal lies 17 meV per atom above another structure of this formula, one from the Materials Project in space group P2/c."]}, "run_times": {"this_property": ["The learned potential PET-OMat, first guess at the structure, which DFT may not use (12 atoms): 8 s on 4 vCPUs (AMD EPYC).", "The learned potential PET-OMat, screening and relaxations of candidate slabs, 5 runs (at most 128 atoms): from 88 s (1 face) to 9.3 min (13 faces) on 16 vCPUs, summing to 20 min.", "r²SCAN single point, 10 runs: from 12 s (36 atoms, 16 k-points, cell with vacuum) to 2.4 min (60 atoms, 96 k-points, cell with vacuum) on 16 vCPUs (AMD EPYC), summing to 6.1 min.", "r²SCAN single point, 7 runs: from 10 s (12 atoms, 100 k-points) to 30 s (36 atoms, 9 k-points, cell with vacuum) on 4 vCPUs (AMD EPYC), summing to 1.9 min.", "r²SCAN relaxation in a fixed cell, 4 runs (12 k-points, cell with vacuum): from 15 s (36 atoms, 5 steps) to 37 s (60 atoms, 9 steps) on 16 vCPUs (AMD EPYC), summing to 99 s.", "r²SCAN single point with band energies, 2 runs (60 atoms, 16 k-points, bands at 38 k-points, cell with vacuum): 52 to 53 s each on 16 vCPUs (AMD EPYC).", "r²SCAN single point with band energies, 2 runs (12 atoms, bands at 1 k-point): 7 s (36 k-points) and 8 s (54 k-points) on 4 vCPUs (AMD EPYC).", "HSE06 single point with band energies (12 atoms, 36 k-points, bands at 1 k-point): 12 s on 16 vCPUs (AMD EPYC).", "HSE06 single point, 2 runs (36 atoms, 9 k-points, cell with vacuum): 35 to 38 s each on 16 vCPUs (AMD EPYC).", "Together these used 8.4 vCPU-hours.", "These runs were for 6 cuts of its faces together."]}}